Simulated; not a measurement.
{"formula": "Cs2Np2S5", "space_group": "Cmce", "property": "Mössbauer parameters", "of": {"nucleus": "237Np"}, "method": {"name": "r²SCAN+rVV10", "program": "dft", "known_error": "In our tests its isomer shifts missed 6 measured ones by 6 mm/s on average, of a range of 92."}, "notes": ["The parameters are for atoms at rest. They are calculated with harder PAW data than usual. Velocities are for the γ ray of 59.54 keV. The coupling is eQVzz, for the ground level's tabulated quadrupole moment Q of +3886 mb (Stone, IAEA, INDC(NDS)-0833, 2021).", "The isomer shift is against NpAl₂, from the density at the nucleus by a straight line that is fitted to the measured shifts of 6 sites. So few sites, of which only one is in a metal, make the known error itself unsure. The one of Np(VI) was missed by 16 mm/s when it was left out of the fit. We haven't compared this nucleus's calculated couplings with measured ones.", "Spin–orbit coupling is left out, which can move the gradients at and beside Np. In our tests it moved some heavy elements' by next to nothing, and Bi's in Bi₂Se₃ by over half.", "The gradients are those of the magnetic state, whose order, uneven filling of the orbitals or slight distortion can give a site a gradient or an asymmetry that the structure's symmetry forbids.", "The remaining notes are on the crystal's structure and ground state.", "A partly filled 5f shell has several states in r²SCAN, and a calculation can end in one that is up to 0.1 eV per atom above the lowest, with another gap and another ranking of the magnetic orders.", "The ground state's moments on neptunium are the spins alone, without the orbital moments that spin–orbit coupling brings. The real moments on neptunium, and their order, may be quite different, or they may vanish.", "r²SCAN puts the filled 5f levels of neptunium too high and the empty ones too low, which can close a gap, and then makes its magnetic order unreliable.", "r²SCAN+rVV10 can give a metal moments that are too large, or that the real one lacks, and can choose the wrong order."], "caution": "The crystal's structure or ground state is in some doubt; see the notes after the results.", "structure": {"cell": {"a": 16.609, "b": 7.735, "c": 7.664}, "sites": [["Cs", "8d", 0.2092, 0, 0], ["Np", "8f", 0, 0.1506, 0.3254], ["S", "4a", 0, 0, 0], ["S", "16g", 0.1013, 0.1441, 0.6441]], "relaxed_in": "r²SCAN+rVV10", "starting_structure": "a calculated one from the Open Quantum Materials Database"}, "values": {"sites": {"Np": {"isomer_shift_mm_per_s": 1, "quadrupole_coupling_mm_per_s": null}}}, "ground_state": {"method": "r²SCAN+rVV10", "program": "dft", "energy_above_hull_meV_per_atom": 8, "magnetic_order": "ferromagnetic", "kind_of_order_is_decided_in_this_method": false}, "notes_on_the_results": {"notes": ["At Np the calculation gives a quadrupole coupling eQVzz of −27.07 mm/s, from Vzz = −13.8 at 41° to its shortest bond (to S) and η = 0.12, with Vzz in 10²¹ V/m².", "No quadrupole coupling is given as a value, since the f shell may be partly filled, and this calculation can't be relied on for which of its orbitals are filled.", "No hyperfine field is given, since at Np it usually comes mostly from the 5f electrons' orbital moment, which needs spin–orbit coupling.", "The remaining notes are on the crystal's structure and ground state.", "The magnetic order is undecided, since the lowest states are too close to rank with confidence.", "The ground state's bands, in r²SCAN+rVV10, touch or overlap only slightly, and that functional can close a real gap."]}, "run_times": {"this_property": ["r²SCAN+rVV10 single point with electric field gradients, 2 runs (18 atoms, spin-polarised, 800 eV cutoff): 9.5 min (200 k-points) and 17 min (420 k-points) on 16 vCPUs (Intel Xeon)."]}}